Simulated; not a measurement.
{"material": "amorphous SiO₂/largely crystalline HfO₂ with an oxide layer of 75% Ca and 25% In", "family": "dipole layers between amorphous silica and largely crystalline hafnia", "design": {"dopant": "In", "codopant": "Ca", "share": 75}, "added_cations_1e14_per_cm2": {"Ca": 5.44, "In": 1.81}, "method": "Learned potentials made this structure. NEP89 quenched the two films, and PET-MAD relaxed them, and then, with every mass set to 25 u, melted the middle of the stack at 5000 K, held it at 3200 K for 4.5 ps, cooled it to 1400 K in 9 ps and then to 100 K, and relaxed it. r²SCAN at 500 eV (PAW, Γ point, dipole correction) then relaxed it for up to 12 steps, towards 0.12 eV/Å. Atoms tagged 0 stayed where the potentials put them, and those tagged 2 moved as one body. The undoped stacks' and crystalline oxides' values were calculated beforehand in the DFT code, with the same PAW files. A threshold shift is the vacuum step of a blank, which is the same stack with a layer of HfO₂, less this stack's.", "check_against_measurements": "This method missed its check: for six elements, differences between mean shifts were 0.32 V off, where 0.25 was allowed and predicting no change gives 0.44. That supports a large change's direction, and not its size. The other quantities are unchecked. No measured shift was compared for Ca. No measured shift was compared for In.", "limits": "There is no silicon channel, gate metal or fixed charge, and the layer was put at the interface by hand. The potentials have no explicit long-range electrostatics. PET-MAD's energies favour large dipoles more than r²SCAN's do, so it probably exaggerates differences between layers. The slab's free faces can set its gap. The melt's height is fixed by an assumed volume for each oxide, which the added thickness mostly repeats.", "note": "This is one small glass. Its step scatters from glass to glass by 0.6 to 1.2 V, depending on the layer, so only the mean of many is a prediction. A state's shares are as the DFT code divides it among the atoms, and another division would give other shares.", "zero_of_the_shifts": "The blank only adds HfO₂ to HfO₂, which should shift nothing, yet its vacuum step lies 0.26 ± 0.05 V from that of the stack with no layer, for an unknown cause. So the zero of these shifts is unsure by about that much, and those from the blank were mostly more negative than the measured ones.", "threshold_shift_of_all_cells_V": {"mean": -0.703, "standard_error": 0.071, "cells": 127, "mean_from_the_stack_with_no_layer": -0.442}, "r2SCAN": {"vacuum_step_hafnia_less_silica_eV": -1.536, "slab_gap_eV": 4.035, "highest_filled_state_shares": {"O": 0.95, "Si": 0.02, "Hf": 0.02, "In": 0.0, "Ca": 0.02}, "lowest_empty_state_shares": {"O": 0.54, "Si": 0.01, "Hf": 0.22, "In": 0.19, "Ca": 0.03}, "threshold_shift_V": -0.008, "largest_force_left_eV_per_angstrom": 0.105, "dopants": {"Ca": {"effective_coordination_number": 4.6, "oxygen_bond_angstrom": 2.346, "share_of_its_oxygens_on_Si": 0.81, "share_of_its_oxygens_on_Hf": 0.29}, "In": {"effective_coordination_number": 5.04, "oxygen_bond_angstrom": 2.154, "share_of_its_oxygens_on_Si": 0.27, "share_of_its_oxygens_on_Hf": 0.91}}, "Si_O_Si_bridges": 40, "oxygens_on_one_Si": 16, "O_O_bonds": 0}, "structure_from_the_learned_potentials": {"cell_angstrom": [10.5, 10.5, 29.0], "elements": "O Si Si Si O O O Si O O O O O O O Si O O Si Si O O Si O O Si O O Si O Si O Si O Si O O O Si O O O O O Si Si O O O Si O O O O Si O O Si O O O O O Si O Si O Si Si Si O O O O O Hf O Hf O O Hf Hf Hf Hf Hf O O O Hf O O O O Hf O Hf O O O O O O O O O O O O O Hf O Hf Hf O Hf Hf O O O O Hf Hf O O O Hf O O Hf O Hf Hf Hf O O O Hf O O O O Hf O O In O O Ca Ca O O In Ca O O Ca O O Ca Ca O", "tags": "11101010011010101100010010001110100001111110111101101010100001010011101011112111111121212122222122121222122212212221111121112221112222112212212111111111111111111", "positions_angstrom": [[2.154, 8.258, 12.513], [7.371, 8.708, 10.431], [2.333, 7.471, 11.15], [6.634, 8.382, 7.561], [2.413, 4.069, 15.334], [3.826, 2.789, 8.876], [7.039, 9.958, 11.4], [9.465, 2.589, 8.329], [0.504, 2.255, 7.865], [9.304, 8.402, 13.926], [1.168, 8.09, 10.191], [0.215, 10.23, 7.823], [7.712, 7.628, 16.071], [9.564, 5.928, 6.142], [4.729, 0.718, 10.717], [0.152, 10.073, 6.187], [2.144, 5.823, 11.269], [0.622, 3.562, 11.167], [8.408, 1.641, 5.892], [4.251, 2.934, 7.336], [5.741, 6.997, 7.563], [4.637, 9.73, 12.723], [5.97, 5.375, 7.484], [7.142, 5.053, 6.42], [4.991, 5.339, 11.041], [5.689, 0.572, 6.154], [8.088, 7.968, 7.018], [10.138, 7.206, 8.452], [0.108, 2.022, 10.947], [5.796, 4.288, 13.64], [6.282, 4.444, 10.51], [8.391, 1.663, 7.527], [4.312, 2.307, 10.408], [6.766, 9.087, 9.003], [2.854, 0.858, 6.2], [1.548, 0.157, 5.528], [4.211, 0.313, 5.484], [1.222, 1.075, 10.065], [10.189, 7.445, 10.018], [7.477, 4.66, 11.574], [5.813, 2.925, 10.554], [10.374, 1.159, 12.264], [10.099, 6.059, 10.852], [4.683, 4.481, 7.037], [8.456, 7.238, 14.653], [5.696, 0.286, 11.979], [6.387, 1.223, 13.056], [9.349, 2.213, 9.901], [3.076, 2.492, 6.275], [7.311, 4.725, 13.25], [0.622, 5.255, 13.226], [6.43, 4.784, 8.92], [8.964, 8.432, 10.478], [9.149, 4.119, 7.932], [5.071, 6.931, 11.307], [2.651, 0.53, 7.81], [3.843, 7.653, 10.536], [9.586, 7.378, 6.919], [9.504, 0.503, 5.494], [8.792, 3.213, 5.493], [6.974, 1.133, 5.303], [3.336, 2.67, 11.62], [6.045, 9.573, 6.648], [5.199, 8.531, 13.725], [5.433, 1.809, 7.191], [8.686, 4.574, 6.438], [2.836, 2.81, 17.845], [3.382, 3.82, 16.558], [0.679, 5.11, 11.642], [1.196, 0.878, 8.444], [8.304, 3.735, 14.08], [10.424, 8.464, 6.021], [8.378, 2.668, 19.956], [2.112, 10.146, 14.583], [1.478, 2.734, 20.059], [10.141, 3.893, 19.323], [10.152, 1.321, 21.881], [3.173, 4.099, 19.59], [6.39, 0.528, 18.924], [8.377, 7.948, 20.105], [4.913, 1.606, 17.983], [1.51, 1.215, 18.571], [10.169, 8.864, 19.576], [6.847, 9.218, 19.608], [6.652, 5.1, 23.27], [6.268, 8.315, 17.965], [4.903, 9.052, 23.634], [4.861, 2.815, 19.844], [4.903, 7.684, 22.164], [4.657, 0.08, 16.667], [3.147, 3.849, 21.684], [6.651, 6.567, 21.875], [10.155, 3.849, 21.687], [10.151, 5.098, 23.273], [3.15, 1.32, 21.879], [8.194, 1.399, 18.113], [4.899, 3.802, 23.635], [1.404, 9.048, 23.636], [9.913, 4.592, 17.392], [10.151, 6.568, 21.88], [4.561, 8.365, 15.192], [1.404, 3.802, 23.647], [1.401, 0.991, 23.696], [8.401, 0.995, 23.695], [4.721, 2.957, 16.3], [8.398, 6.246, 23.694], [6.659, 3.847, 21.687], [4.903, 0.993, 23.688], [4.921, 8.164, 20.05], [4.902, 2.434, 22.163], [6.659, 9.097, 21.681], [2.895, 9.293, 16.06], [1.401, 7.683, 22.161], [1.4, 6.245, 23.694], [8.402, 7.685, 22.162], [5.012, 6.725, 18.376], [6.751, 2.858, 17.924], [10.191, 2.059, 18.114], [1.688, 10.016, 17.547], [1.418, 5.124, 19.199], [10.152, 10.345, 23.267], [2.975, 9.208, 19.582], [3.526, 0.577, 19.124], [8.566, 5.18, 19.459], [3.153, 6.569, 21.879], [6.654, 10.348, 23.266], [10.154, 9.098, 21.68], [1.112, 10.375, 19.966], [6.756, 4.164, 19.485], [8.742, 10.139, 18.928], [1.401, 2.436, 22.17], [8.404, 2.438, 22.168], [3.151, 10.345, 23.266], [8.407, 3.803, 23.645], [3.374, 7.92, 18.038], [3.626, 5.166, 17.552], [3.15, 5.097, 23.271], [6.655, 1.319, 21.876], [1.836, 7.538, 16.0], [4.903, 6.245, 23.697], [8.405, 9.052, 23.637], [8.673, 6.195, 17.428], [3.151, 9.097, 21.679], [10.083, 7.47, 18.088], [1.562, 6.654, 17.791], [4.907, 7.142, 12.909], [6.664, 5.619, 17.894], [8.543, 10.43, 13.214], [6.499, 2.504, 14.897], [6.711, 9.016, 14.047], [7.616, 6.295, 13.629], [6.454, 9.416, 16.142], [2.273, 0.092, 12.46], [7.647, 0.708, 16.288], [9.52, 6.214, 15.447], [0.819, 7.457, 14.097], [4.88, 5.367, 19.84], [6.544, 7.403, 10.88], [10.376, 4.167, 15.018], [3.644, 4.363, 13.043], [1.461, 7.841, 19.996]]}, "structure_after_r2SCAN": {"cell_angstrom": [10.5, 10.5, 29.0], "elements": "O Si Si Si O O O Si O O O O O O O Si O O Si Si O O Si O O Si O O Si O Si O Si O Si O O O Si O O O O O Si Si O O O Si O O O O Si O O Si O O O O O Si O Si O Si Si Si O O O O O Hf O Hf O O Hf Hf Hf Hf Hf O O O Hf O O O O Hf O Hf O O O O O O O O O O O O O Hf O Hf Hf O Hf Hf O O O O Hf Hf O O O Hf O O Hf O Hf Hf Hf O O O Hf O O O O Hf O O In O O Ca Ca O O In Ca O O Ca O O Ca Ca O", "tags": "11101010011010101100010010001110100001111110111101101010100001010011101011112111111121212122222122121222122212212221111121112221112222112212212111111111111111111", "positions_angstrom": [[2.172, 8.364, 12.451], [7.385, 8.752, 10.429], [2.35, 7.565, 11.095], [6.634, 8.382, 7.561], [2.38, 4.262, 15.239], [3.826, 2.789, 8.876], [7.043, 10.014, 11.379], [9.465, 2.589, 8.329], [0.504, 2.255, 7.865], [9.269, 8.548, 13.812], [1.178, 8.173, 10.14], [0.215, 10.23, 7.823], [7.692, 7.847, 15.993], [9.564, 5.928, 6.142], [4.765, 0.771, 10.65], [0.152, 10.073, 6.187], [2.157, 5.913, 11.223], [0.623, 3.646, 11.131], [8.408, 1.641, 5.892], [4.251, 2.934, 7.336], [5.741, 6.997, 7.563], [4.612, 9.843, 12.676], [5.97, 5.375, 7.484], [7.142, 5.053, 6.42], [4.976, 5.42, 11.013], [5.689, 0.572, 6.154], [8.088, 7.968, 7.018], [10.138, 7.206, 8.452], [0.124, 2.097, 10.931], [5.766, 4.426, 13.594], [6.269, 4.509, 10.514], [8.391, 1.663, 7.527], [4.313, 2.346, 10.402], [6.766, 9.087, 9.003], [2.854, 0.858, 6.2], [1.548, 0.157, 5.528], [4.211, 0.313, 5.484], [1.225, 1.113, 10.064], [10.2, 7.519, 9.999], [7.471, 4.759, 11.562], [5.788, 2.999, 10.607], [10.388, 1.248, 12.254], [10.107, 6.156, 10.864], [4.683, 4.481, 7.037], [8.409, 7.418, 14.57], [5.704, 0.36, 11.932], [6.393, 1.317, 12.995], [9.35, 2.242, 9.905], [3.076, 2.492, 6.275], [7.283, 4.865, 13.225], [0.66, 5.343, 13.192], [6.43, 4.784, 8.92], [8.984, 8.513, 10.455], [9.149, 4.119, 7.932], [5.072, 7.012, 11.28], [2.651, 0.53, 7.81], [3.861, 7.736, 10.48], [9.586, 7.378, 6.919], [9.504, 0.503, 5.494], [8.792, 3.213, 5.493], [6.974, 1.133, 5.303], [3.32, 2.678, 11.616], [6.045, 9.573, 6.648], [5.149, 8.641, 13.677], [5.433, 1.809, 7.191], [8.686, 4.574, 6.438], [2.78, 3.044, 17.744], [3.346, 4.033, 16.466], [0.696, 5.192, 11.61], [1.196, 0.878, 8.444], [8.271, 3.887, 14.07], [10.424, 8.464, 6.021], [8.315, 2.931, 19.854], [2.053, 10.338, 14.497], [1.41, 2.99, 19.95], [10.096, 4.141, 19.228], [10.075, 1.614, 21.775], [3.125, 4.351, 19.488], [6.331, 0.8, 18.844], [8.305, 8.214, 19.998], [4.843, 1.822, 17.889], [1.443, 1.46, 18.469], [10.091, 9.141, 19.476], [6.778, 9.481, 19.506], [6.575, 5.393, 23.163], [6.203, 8.57, 17.874], [4.826, 9.345, 23.528], [4.798, 3.074, 19.736], [4.826, 7.977, 22.058], [4.599, 0.279, 16.592], [3.07, 4.142, 21.578], [6.574, 6.86, 21.769], [10.078, 4.142, 21.581], [10.074, 5.391, 23.166], [3.072, 1.613, 21.772], [8.127, 1.66, 18.023], [4.822, 4.096, 23.528], [1.327, 9.341, 23.529], [9.939, 4.882, 17.323], [10.074, 6.861, 21.773], [4.5, 8.517, 15.144], [1.326, 4.095, 23.54], [1.324, 1.284, 23.59], [8.324, 1.288, 23.589], [4.669, 3.146, 16.197], [8.321, 6.539, 23.587], [6.582, 4.14, 21.58], [4.826, 1.286, 23.582], [4.851, 8.44, 19.945], [4.825, 2.727, 22.057], [6.582, 9.39, 21.574], [2.829, 9.49, 15.969], [1.324, 7.976, 22.055], [1.323, 6.538, 23.587], [8.325, 7.978, 22.055], [4.944, 6.971, 18.279], [6.694, 3.119, 17.822], [10.127, 2.319, 18.004], [1.652, 10.244, 17.468], [1.381, 5.387, 19.131], [10.074, 10.638, 23.161], [2.906, 9.462, 19.477], [3.451, 0.834, 19.039], [8.516, 5.426, 19.345], [3.076, 6.862, 21.773], [6.577, 10.642, 23.159], [10.077, 9.391, 21.574], [1.034, 10.645, 19.865], [6.693, 4.423, 19.376], [8.662, 10.404, 18.836], [1.324, 2.729, 22.064], [8.326, 2.731, 22.062], [3.074, 10.638, 23.159], [8.33, 4.096, 23.539], [3.288, 8.132, 17.956], [3.612, 5.374, 17.446], [3.073, 5.39, 23.164], [6.578, 1.612, 21.77], [1.78, 7.737, 15.9], [4.826, 6.538, 23.59], [8.328, 9.345, 23.531], [8.623, 6.445, 17.348], [3.074, 9.39, 21.572], [10.012, 7.748, 17.985], [1.464, 6.886, 17.7], [4.871, 7.245, 12.874], [6.608, 5.881, 17.818], [8.527, 10.586, 13.172], [6.451, 2.638, 14.819], [6.667, 9.127, 13.986], [7.561, 6.44, 13.59], [6.403, 9.632, 16.053], [2.264, 0.224, 12.373], [7.583, 0.935, 16.211], [9.481, 6.407, 15.366], [0.781, 7.581, 14.001], [4.81, 5.639, 19.757], [6.567, 7.448, 10.896], [10.343, 4.334, 14.994], [3.602, 4.464, 12.993], [1.379, 8.119, 19.896]]}, "run_times": ["melt and quench of 2 cells with the learned potential PET-MAD, 64 runs (161 atoms): 2,178 to 7,550 s each on 4 vCPUs (AMD EPYC, Intel Xeon).", "r²SCAN relaxation, 127 runs (161 atoms): 115 to 838 s each on 16 vCPUs (AMD EPYC, Intel Xeon).", "HSE06 single point, 4 runs (161 atoms): 594 to 730 s each on 16 vCPUs (AMD EPYC)."]}